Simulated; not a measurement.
{"formula": "NiSn2", "space_group": "Fm-3m", "property": "Bader charges", "method": {"name": "r²SCAN, with Bader's analysis of the density", "program": "our DFT code", "known_error": "In our tests on over 100 crystals, our DFT code's and VASP's mean charges of an element differed by 0.01 e in the median, and by about 0.3 e at most, in perchlorates, where our DFT code's match a calculation with all the electrons."}, "notes": ["A Bader charge is not an oxidation state: in a salt it's usually smaller, and in an alloy it also counts how the atoms share the space.", "Our own script averages the atoms' charges, and gives any maximum of the density on a bond between two like atoms of a non-metal or metalloid to those atoms.", "Electrons between the atoms, as in an electride, count as an atom's unless the density has a maximum there.", "The values leave out spin–orbit coupling.", "The remaining notes are on the crystal's structure and ground state.", "r²SCAN puts grey tin, the reference for Sn, about 0.1 eV per atom too far below white tin, the metal (against the real difference in Mehl et al., arXiv:2010.07168). So a metal's formation energy can be about 0.1 eV too high for each Sn atom, as our fit to measured intermetallics also finds, with a wide scatter. That changes its energy above the hull only where elemental Sn is a competing phase."], "caution": "The crystal's structure or ground state is in some doubt; see the notes after the results.", "values": {"mean_charges_e": {"Ni": -0.51, "Sn": 0.25}, "mean_basin_volumes_Å3": {"Ni": 15.2, "Sn": 22.5}}, "structure": {"cell": {"a": 6.222}, "sites": [["Ni", "4a", 0, 0, 0], ["Sn", "8c", 0.25, 0.25, 0.25]], "relaxed_in": "r²SCAN", "starting_structure": "a calculated one from the Alexandria database"}, "ground_state": {"method": "r²SCAN", "program": "our DFT code", "energy_above_hull_meV_per_atom": 11, "magnetic_order": "none"}, "notes_on_the_results": {"notes": ["The remaining notes are on the crystal's structure and ground state.", "Learned potentials relaxed some other structures of this formula and put them higher, and DFT didn't calculate them, so one may still be lower."]}, "run_times": {"this_property": ["Our DFT code, r²SCAN single point with Bader charges (3 atoms, 15×15×15 k-mesh): 6 s on 4 vCPUs (AMD EPYC)."]}}